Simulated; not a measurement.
{"material": "HfO2, as a (111) film at 0% biaxial strain", "series": ["Fluorite oxides, in a cell of 32 formula units, as a (111) film at 0% strain: the host changes", "HfO2, in a cell of 32 formula units, as a film at 0% strain: the film's plane changes", "HfO2, in a cell of 32 formula units, as a (111) film: the strain changes"], "method": "Plane-wave PAW DFT in our DFT code, with static nuclei, in a neutral periodic cell of 32 formula units, Hf32O64. Structures were searched with the learned potential PET-MAD, which also proposed the steps, and relaxed on r²SCAN+rVV10's forces at the k-point (¼, ¼, ¼). Values in r²SCAN, PBEsol and LDA are each relaxed again in that functional, on its own lattice, and HSE06's are single points on the r²SCAN+rVV10 structures. Energies, gaps and charges are taken on four k-points that include Γ, after a search for lower electronic states, which also tries spin in the main method, and in the others if the gap is narrow. A gap is between the last filled and the first empty level there, a defect's included. The smooth cutoff is centred at 570 eV, or 510 eV in HSE06. The film is a bulk cell with no surfaces, whose plane is held at this strain from the same composition's stress-free polar phase (positive is tensile). It can stretch and shear out of that plane. The polar phase's long axis is a, its polar and spacer layers alternate along b, and its polar axis is c. Space groups are those of the pure oxides. Each phase was tested for a plateau by relaxing its atoms further, towards 0.001 eV/Å, and then its cell if they moved, and any fall of over 0.5 meV per formula unit was kept. Coordinations are Hoppe's effective ones, with their weighted bond lengths. Each rival phase is clamped to the same plane, in the lowest of the orientations that fit it best. The polar phase has the film's named orientation, and is listed again in its own lowest one, which is the fair match for its rivals. Lattices are in the first one's axes. The other methods keep the main one's orientations, which needn't be their lowest, as the functionals differ in how far they favour a denser one. A phase that wasn't found may last in an orientation that fits less well. Two cells' levels are lined up by the mean electrostatic potential at their O atoms. There is no vibrational, surface or interface energy.", "known_errors": ["The checks against measurements give mean differences, for r²SCAN+rVV10 unless another method is named. Our marks were set beforehand. A value's is in brackets, and changes between compositions or stresses have to be within 50% of their size, with 80% going the right way.", "The polar phase's lattice constants, against measured ones of HfO2 with Ce, Y or Zr and of ZrO2: 0.6% off on 16 values (mark 1%). This met our marks.", "The HSE06 gap, against a film of Hf0.5Zr0.5O2: 6% too high on 1 value (mark 10%). This met our marks.", "The tetragonal phase's energy over the monoclinic's at 0 K, against the heats of that change in hot HfO2 and ZrO2: 28% too high on 2 values (mark 30%); the change is 98% off. This missed our marks.", "Whether the dopants with which one lab found a high remanent polarisation (Y, La, Sr, Ba, Nd, Sm and Er) favour polar over monoclinic HfO2, at 6.25%, more than those with a low one (Al, Ga, In, Mg, Co and Ni): 42 of 42 pairs go the right way. This met our marks. The order within either group wasn't tested.", "Which way HfO2's phases move with more Y, Sr, Ba, Mg or Ce, against experiment: 5 of 6 go the right way. This met our marks. The wrong one is Mg's.", "Other dopants weren't checked, nor the effects of vacancies or strain.", "VASP's r²SCAN+rVV10 differs by 6% on 23 energies (of 36 meV per formula unit on average).", "In undoped crystals, on 33 energies (of 47 meV per formula unit on average), the differences from the RPA are 6% for r²SCAN+rVV10, 33% for r²SCAN, 13% for PBEsol, 35% for LDA and 50% for HSE06.", "A doped cell's stress-free phases are searched twice, the second time harder. So a lower form may remain.", "Another quasi-random arrangement of the dopants changed 84 energies between phases by 24% on average, and 28 meV per formula unit at most."], "doubts": ["Some of these results are doubtful; see the notes after them."], "energy_over_the_polar_phase_meV_per_formula_unit": {"monoclinic (P2₁/c)": {"r²SCAN+rVV10": 47.1, "r²SCAN": 24.4, "PBEsol": 35.7, "LDA": 58.4, "HSE06": 9.7, "methods_agree_on_the_sign": "yes"}, "antipolar orthorhombic (Pbca)": {"r²SCAN+rVV10": -19.1, "r²SCAN": -15.3, "PBEsol": -16.1, "LDA": -18.1, "HSE06": -14.0, "methods_agree_on_the_sign": "yes"}, "tetragonal (P4₂/nmc)": {"r²SCAN+rVV10": 81.8, "r²SCAN": 83.0, "PBEsol": 75.9, "LDA": 69.6, "HSE06": 77.7, "methods_agree_on_the_sign": "yes"}, "best-oriented polar": {"r²SCAN+rVV10": 0.0, "r²SCAN": 0.0, "PBEsol": 0.0, "LDA": 0.0, "HSE06": 0.0, "methods_agree_on_the_sign": "too close to tell"}}, "lowest_of_these": {"r²SCAN+rVV10": "antipolar", "r²SCAN": "antipolar", "PBEsol": "antipolar", "LDA": "antipolar", "HSE06": "antipolar"}, "changes": {"from": "HfO2, stress-free", "the monoclinic (P2₁/c) phase's energy over that of the polar phase in the film's named orientation, in meV per formula unit": {"r²SCAN+rVV10": 91.3, "r²SCAN": 86.1, "PBEsol": 96.5, "LDA": 108.0, "HSE06": 79.0, "methods_agree_on_the_sign": "yes"}, "the antipolar orthorhombic (Pbca) phase's energy over that of the polar phase in the film's named orientation, in meV per formula unit": {"r²SCAN+rVV10": 0.7, "r²SCAN": 0.7, "PBEsol": 0.6, "LDA": 0.5, "HSE06": -0.6, "methods_agree_on_the_sign": "too close to tell"}, "the tetragonal (P4₂/nmc) phase's energy over that of the polar phase in the film's named orientation, in meV per formula unit": {"r²SCAN+rVV10": 0.5, "r²SCAN": 0.3, "PBEsol": 0.6, "LDA": 1.3, "HSE06": 0.5, "methods_agree_on_the_sign": "too close to tell"}, "the polar phase's gap, in eV": {"r²SCAN+rVV10": 0.0, "r²SCAN": 0.0, "PBEsol": 0.0, "LDA": 0.0, "HSE06": 0.0, "methods_agree_on_the_sign": "too close to tell"}, "the polar phase's last filled and first empty levels, in eV": {"HSE06": [0.0, 0.0]}}, "phases": {"polar orthorhombic (Pca2₁)": {"search": "PET-MAD relaxed 1 start, of which 1 kept this phase, and r²SCAN+rVV10 refined 1.", "r²SCAN+rVV10": {"a_b_c_A": [5.231, 5.018, 5.043], "volume_per_cation_site_A3": 33.1, "by_element": {"Hf": {"coordination": 6.8, "bond_A": 2.132, "bader_charge_e": 2.73}, "O": {"coordination": 3.4, "bond_A": 2.131, "bader_charge_e": -1.37}}, "mean_anion_shifts_from_fluorite_A": {"tetragonal_along_a": 0.351, "polar_along_c": 0.286, "antipolar_along_c": 0.286}, "mean_stress_in_the_plane_GPa": 0.0}, "r²SCAN": {"a_b_c_A": [5.247, 5.03, 5.059]}, "PBEsol": {"a_b_c_A": [5.229, 5.018, 5.041]}, "LDA": {"a_b_c_A": [5.183, 4.977, 4.997]}, "gap_eV": {"r²SCAN+rVV10": 4.98, "r²SCAN": 4.98, "PBEsol": 4.38, "LDA": 4.37, "HSE06": 6.14}}, "monoclinic (P2₁/c)": {"search": "PET-MAD relaxed 2 starts, of which 2 kept this phase, and r²SCAN+rVV10 refined 2.", "r²SCAN+rVV10": {"a_b_c_A": [5.048, 5.161, 5.388], "angles_deg": [84.8, 88.2, 90.5], "volume_per_cation_site_A3": 34.93, "by_element": {"Hf": {"coordination": 6.2, "bond_A": 2.114, "bader_charge_e": 2.73}, "O": {"coordination": 3.2, "bond_A": 2.118, "bader_charge_e": -1.37}}, "mean_stress_in_the_plane_GPa": 2.8}, "r²SCAN": {"a_b_c_A": [5.06, 5.172, 5.409], "angles_deg": [84.8, 88.2, 90.5]}, "PBEsol": {"a_b_c_A": [5.052, 5.159, 5.387], "angles_deg": [84.8, 88.1, 90.4]}, "LDA": {"a_b_c_A": [5.012, 5.12, 5.333], "angles_deg": [84.8, 88.1, 90.3]}, "gap_eV": {"r²SCAN+rVV10": 5.16, "r²SCAN": 5.14, "PBEsol": 4.5, "LDA": 4.47, "HSE06": 6.3}, "last_filled_and_first_empty_levels'_shifts_from_the_polar_phase_eV": {"HSE06": [-0.15, 0.01]}}, "antipolar orthorhombic (Pbca)": {"search": "PET-MAD relaxed 3 starts, of which 3 kept this phase, and r²SCAN+rVV10 refined 2.", "r²SCAN+rVV10": {"a_b_c_A": [5.224, 5.001, 5.047], "angles_deg": [90.2, 90.0, 90.3], "volume_per_cation_site_A3": 32.97, "by_element": {"Hf": {"coordination": 6.9, "bond_A": 2.136, "bader_charge_e": 2.73}, "O": {"coordination": 3.5, "bond_A": 2.134, "bader_charge_e": -1.37}}, "mean_stress_in_the_plane_GPa": 1.0}, "r²SCAN": {"a_b_c_A": [5.236, 5.015, 5.062], "angles_deg": [90.1, 90.1, 90.3]}, "PBEsol": {"a_b_c_A": [5.222, 5.001, 5.045], "angles_deg": [90.2, 90.0, 90.3]}, "LDA": {"a_b_c_A": [5.179, 4.959, 5.0], "angles_deg": [90.2, 90.0, 90.2]}, "gap_eV": {"r²SCAN+rVV10": 4.89, "r²SCAN": 4.87, "PBEsol": 4.28, "LDA": 4.28, "HSE06": 6.05}, "last_filled_and_first_empty_levels'_shifts_from_the_polar_phase_eV": {"HSE06": [-0.12, -0.21]}}, "tetragonal (P4₂/nmc)": {"search": "PET-MAD relaxed 3 starts, of which 3 kept this phase, and r²SCAN+rVV10 refined 3.", "r²SCAN+rVV10": {"a_b_c_A": [5.184, 5.043, 5.045], "angles_deg": [89.7, 90.5, 90.3], "volume_per_cation_site_A3": 32.97, "by_element": {"Hf": {"coordination": 6.6, "bond_A": 2.138, "bader_charge_e": 2.74}, "O": {"coordination": 3.3, "bond_A": 2.138, "bader_charge_e": -1.37}}, "mean_stress_in_the_plane_GPa": -0.1}, "r²SCAN": {"a_b_c_A": [5.206, 5.055, 5.056], "angles_deg": [89.7, 90.5, 90.2]}, "PBEsol": {"a_b_c_A": [5.175, 5.042, 5.043], "angles_deg": [89.7, 90.6, 90.3]}, "LDA": {"a_b_c_A": [5.115, 5.001, 5.003], "angles_deg": [89.7, 90.7, 90.5]}, "gap_eV": {"r²SCAN+rVV10": 5.21, "r²SCAN": 5.25, "PBEsol": 4.57, "LDA": 4.48, "HSE06": 6.35}, "last_filled_and_first_empty_levels'_shifts_from_the_polar_phase_eV": {"HSE06": [-0.16, 0.05]}}, "non-polar orthorhombic (Pbcn)": {"search": "PET-MAD relaxed 2 starts, of which 0 kept this phase, and r²SCAN+rVV10 refined 1.", "not_found": "In r²SCAN+rVV10 it relaxed to a structure nearer to the monoclinic phase. It ended 0.15 Å rms from the pure monoclinic phase, with 0 atoms over 0.7 Å from its sites, and 33% of the way to the Pbcn phase. That end lies at +47.1 meV per formula unit from the polar phase."}, "best-oriented polar": {"search": "PET-MAD relaxed 5 starts, of which 5 kept this phase, and r²SCAN+rVV10 refined 1.", "r²SCAN+rVV10": {"a_b_c_A": [5.231, 5.018, 5.043], "volume_per_cation_site_A3": 33.1, "by_element": {"Hf": {"coordination": 6.8, "bond_A": 2.132, "bader_charge_e": 2.73}, "O": {"coordination": 3.4, "bond_A": 2.131, "bader_charge_e": -1.37}}, "mean_stress_in_the_plane_GPa": 0.0}, "r²SCAN": {"a_b_c_A": [5.247, 5.03, 5.059]}, "PBEsol": {"a_b_c_A": [5.229, 5.018, 5.041]}, "LDA": {"a_b_c_A": [5.183, 4.977, 4.997]}, "gap_eV": {"r²SCAN+rVV10": 4.98, "r²SCAN": 4.98, "PBEsol": 4.38, "LDA": 4.37, "HSE06": 6.14}, "last_filled_and_first_empty_levels'_shifts_from_the_polar_phase_eV": {"HSE06": [0.0, 0.0]}}}, "r²SCAN+rVV10_structure_of_the_polar_phase": {"cell_A": [[10.462, 0.0, 0.0], [0.0, 10.037, 0.0], [0.0, 0.0, 10.087]], "fractional_positions": {"Hf": "0.0163 0.0088 0.0000; 0.0163 0.0088 0.5000; 0.9837 0.2412 0.2500; 0.9837 0.2412 0.7500; 0.0163 0.5088 0.0000; 0.0163 0.5088 0.5000; 0.9837 0.7412 0.2500; 0.9837 0.7412 0.7500; 0.2337 0.0088 0.2500; 0.2337 0.0088 0.7500; 0.2663 0.2412 0.0000; 0.2663 0.2412 0.5000; 0.2337 0.5088 0.2500; 0.2337 0.5088 0.7500; 0.2663 0.7412 0.0000; 0.2663 0.7413 0.5000; 0.5163 0.0088 0.0000; 0.5163 0.0088 0.5000; 0.4837 0.2412 0.2500; 0.4837 0.2412 0.7500; 0.5163 0.5088 0.0000; 0.5163 0.5088 0.5000; 0.4837 0.7412 0.2500; 0.4837 0.7412 0.7500; 0.7337 0.0088 0.2500; 0.7337 0.0088 0.7500; 0.7663 0.2412 0.0000; 0.7663 0.2413 0.5000; 0.7337 0.5088 0.2500; 0.7337 0.5088 0.7500; 0.7663 0.7412 0.0000; 0.7663 0.7412 0.5000", "O": "0.1328 0.1452 0.1251; 0.1172 0.1453 0.3751; 0.1328 0.1452 0.6251; 0.1172 0.1453 0.8751; 0.0657 0.4111 0.1817; 0.1842 0.4111 0.4317; 0.0657 0.4111 0.6817; 0.1842 0.4111 0.9317; 0.1328 0.6452 0.1251; 0.1172 0.6453 0.3751; 0.1328 0.6452 0.6251; 0.1172 0.6453 0.8751; 0.0657 0.9111 0.1817; 0.1842 0.9111 0.4317; 0.0657 0.9111 0.6817; 0.1842 0.9111 0.9317; 0.3828 0.1048 0.1251; 0.3672 0.1048 0.3751; 0.3828 0.1048 0.6251; 0.3672 0.1048 0.8751; 0.3157 0.3390 0.1817; 0.4343 0.3389 0.4316; 0.3157 0.3390 0.6817; 0.4343 0.3389 0.9316; 0.3828 0.6048 0.1251; 0.3672 0.6048 0.3751; 0.3828 0.6048 0.6251; 0.3672 0.6048 0.8751; 0.3157 0.8390 0.1817; 0.4343 0.8389 0.4316; 0.3157 0.8390 0.6817; 0.4343 0.8389 0.9316; 0.6328 0.1452 0.1251; 0.6172 0.1453 0.3751; 0.6328 0.1452 0.6251; 0.6172 0.1453 0.8751; 0.5657 0.4111 0.1817; 0.6842 0.4111 0.4317; 0.5657 0.4111 0.6817; 0.6842 0.4111 0.9317; 0.6328 0.6452 0.1251; 0.6172 0.6453 0.3751; 0.6328 0.6452 0.6251; 0.6172 0.6453 0.8751; 0.5657 0.9111 0.1817; 0.6842 0.9111 0.4317; 0.5657 0.9111 0.6817; 0.6842 0.9111 0.9317; 0.8828 0.1048 0.1251; 0.8672 0.1048 0.3751; 0.8828 0.1048 0.6251; 0.8672 0.1048 0.8751; 0.8157 0.3390 0.1817; 0.9343 0.3389 0.4316; 0.8157 0.3390 0.6817; 0.9343 0.3389 0.9316; 0.8828 0.6048 0.1251; 0.8672 0.6048 0.3751; 0.8828 0.6048 0.6251; 0.8672 0.6048 0.8751; 0.8157 0.8390 0.1817; 0.9343 0.8389 0.4316; 0.8157 0.8390 0.6817; 0.9343 0.8389 0.9316"}}, "notes_on_the_results": {"doubts": ["The cell that is listed as the monoclinic phase is strongly distorted, and lies 28% of the way to the tetragonal phase."]}, "run_times": ["one phase's search with PET-MAD, and its r²SCAN+rVV10 relaxations in our DFT code, 5 runs (96 atoms): 79 to 106 s each on 4 vCPUs (AMD EPYC).", "tighter r²SCAN+rVV10 relaxations of the phases in our DFT code, 6 runs (96 atoms): 50 to 203 s each on 8 vCPUs (AMD EPYC, Intel Xeon).", "one phase's r²SCAN+rVV10 relaxations in our DFT code as a clamped film, with starts and steps from PET-MAD, 6 runs (96 atoms): 91 to 322 s each on 4 vCPUs (AMD EPYC).", "r²SCAN+rVV10 single points in our DFT code, with a search for lower electronic states and Bader charges (96 atoms): 1,601 s on 8 vCPUs (AMD EPYC).", "the phases, bands and saddle relaxed again in r²SCAN, in our DFT code, with steps from PET-MAD (96 atoms): 2,356 s on 4 vCPUs (AMD EPYC).", "tighter r²SCAN relaxations of the phases in our DFT code (96 atoms): 627 s on 8 vCPUs (Intel Xeon).", "r²SCAN single points in our DFT code, with a search for lower electronic states (96 atoms): 677 s on 8 vCPUs (AMD EPYC).", "the phases, bands and saddle relaxed again in PBEsol, in our DFT code, with steps from PET-MAD (96 atoms): 1,426 s on 4 vCPUs (AMD EPYC).", "tighter PBEsol relaxations of the phases in our DFT code (96 atoms): 469 s on 8 vCPUs (Intel Xeon).", "PBEsol single points in our DFT code, with a search for lower electronic states (96 atoms): 154 s on 8 vCPUs (AMD EPYC).", "the phases, bands and saddle relaxed again in LDA, in our DFT code, with steps from PET-MAD (96 atoms): 1,957 s on 4 vCPUs (AMD EPYC).", "tighter LDA relaxations of the phases in our DFT code (96 atoms): 457 s on 8 vCPUs (Intel Xeon).", "LDA single points in our DFT code, with a search for lower electronic states (96 atoms): 141 s on 8 vCPUs (AMD EPYC).", "HSE06 single points in our DFT code, with a search for lower electronic states, 2 runs (96 atoms): 79 to 80 s each on one H100.", "r²SCAN+rVV10 single points in our DFT code, with a search for lower electronic states (96 atoms): 113 s on 16 vCPUs (AMD EPYC)."]}